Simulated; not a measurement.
{"step": "NO* → N* + O*", "face": "CoSi₂(111)", "about": "Part of a network of reactions for the thermal atomic layer deposition of CoSi2 on itself. The slab was cut from the crystal at rev-vdW-DF2's lattice (a = 5.349 Å), and is 10.7 Å thick, with its lowest 50% of atoms held and Si outermost. In rev-vdW-DF2 it had the lowest surface energy of 18 endings of 9 low-index faces that aren't polar, each in its smallest cell, at chemical potentials midway between those of the film's equilibria with its two neighbouring solids. In rev-vdW-DF2's tests of this slab with Cl, CO and an adatom, a finer k-mesh than the energies' moved an energy of adsorption by up to 0.02 eV (1.6%), a wider cell (where the site was the same) by 0.01 eV (1.2%), and more held layers by 0.09 eV (7.5%), where the percentages are of those energies' mean size.", "method": "Plane-wave PAW DFT in our DFT code. rev-vdW-DF2 made the structures and vibrations, from starts that learned potentials proposed, and r²SCAN+rVV10, optB88-vdW and RPBE are single points on those structures. optB88-vdW is close kin to rev-vdW-DF2, so their agreement shows little, and RPBE has no dispersion, so it binds large fragments too weakly. A star marks what is adsorbed. Each fragment is alone in its cell on a clean face, where a film that grows is crowded and rough. Energies are electronic, with no zero-point energy unless they say so. The slab is Co36Si72, with its lowest 54 atoms held, in a cell of 1.12 nm² by 25 Å, with a dipole correction. Its k-mesh is 2×2 shifted for structures and 3×3 shifted for energies, which are extrapolated from a Gaussian smearing of 0.2 eV. Each energy had a search for lower electronic states. rev-vdW-DF2's also tested for a magnet, and the other methods have spin only where it found one. Wavenumbers are with the slab held still, so by the reduced mass the stretch of a bond to one of its atoms is too low, by up to about half where that atom is much the lighter. Reactants and products are each at their lowest found, and apart, from runs that aren't among those timed here. Atoms count as bonded within 1.22 times the sum of their covalent radii plus 0.1 Å, and hollows of different stacking aren't told apart.", "search": "The learned potential PET-MAD began 18 scans and 40 guesses with the bonds half made, and refined the lowest, which it also tried at 24 other places. Another learned potential climbed from 32 copies of the lowest tops. DFT tried 3 of the lowest paths, and a lower one may exist. Moves between sites and conformers are taken to be faster than the step. One calculator jumped between all these structures, which is the likely cause of any warning on its trajectory's energy.", "known_errors": ["Against 15 barriers of small molecules on Ru, Rh, Ir and NiAl, derived from measurements (three are those of functionals that match molecular beams, one of them RPBE), the mean absolute error was 0.41 eV (46% of the mean size) in rev-vdW-DF2, 0.50 (55%) in r²SCAN+rVV10, 0.35 (39%) in optB88-vdW and 0.16 (18%) in RPBE. On average rev-vdW-DF2 put the 7 from the gas 0.56 eV (77%) too low, the 5 splittings on the surface 0.29 eV (31%) too low and the 3 recombinations 0.28 eV (22%) too high. In rev-vdW-DF2, 29 differences between them of over 0.2 eV (0.87 on average) were 58% off, and 86% had the right sign. So rev-vdW-DF2 missed our pass mark (0.2 eV and 25%, with differences under 50% off and 85% right in sign). RPBE met it. Trends between faces are barely tested. No measured case had a halogen, a precursor or a large ligand, or was on Mo or a silicide.", "A random 162 steps were searched again on PET-MAD alone, about three times as hard and from another seed. In rev-vdW-DF2 its top was over 0.1 eV lower (about 14% of a typical barrier) in 24, and that much higher in 11. Only 10 of the lower ones were converged saddles that lead to the products, and those were at most 0.5 eV lower.", "As a test of the program alone, VASP made r²SCAN+rVV10 single points on the same structures for 1099 steps of smaller fragments without spin. Its barriers differed from our DFT code's by a mean 0.004 eV (0.6% of their mean size), and by at most 0.03."], "outcome": "The top is a saddle that was converged on DFT's forces, with a negative curvature along its mode. DFT relaxations from its two sides gave the structures before and after it. Those could stop at 0.05 eV/Å, so either may be a shelf and no true minimum.", "top_above_the_reactants_eV": {"rev-vdW-DF2": 0.51, "r²SCAN+rVV10": 0.45, "optB88-vdW": 0.46, "RPBE": 0.55, "range": "0.10 eV, 20% of their mean size (0.06 eV without RPBE)"}, "reaction_energy_eV": {"rev-vdW-DF2": -1.36, "r²SCAN+rVV10": -1.63, "optB88-vdW": -1.45, "RPBE": -1.11, "range": "0.52 eV, 37% of their mean size (0.27 eV without RPBE)", "signs": "agree"}, "rates": {"about": "By transition-state theory, at kT/h over the highest in free energy of the top and the two sides, with no tunnelling, diffusion or count of equivalent paths. Where two fragments meet, a constant is per site, and is to be multiplied by both coverages. The adsorbate's atoms vibrate harmonically on a rigid slab, with imaginary modes and those under 50 cm⁻¹ raised to that, which understates the entropy of what is loosely bound.", "°C": [200, 300, 400], "forward": {"rev-vdW-DF2_zero_point_change_to_the_top_eV": -0.05, "rev-vdW-DF2_prefactor_over_the_top_at_300_°C_per_s": "9.2e+12", "log10_rate_constant_per_s": {"rev-vdW-DF2": [8.0, 8.9, 9.5], "r²SCAN+rVV10": [8.6, 9.4, 10.0], "optB88-vdW": [8.5, 9.3, 9.9], "RPBE": [7.6, 8.6, 9.3], "range": [1.0, 0.8, 0.7], "range_without_RPBE": [0.6, 0.5, 0.5]}}, "backward": {"rev-vdW-DF2_zero_point_change_to_the_top_eV": -0.06, "rev-vdW-DF2_prefactor_over_the_top_at_300_°C_per_s": "9.8e+12", "log10_rate_constant_per_s": {"rev-vdW-DF2": [-6.4, -3.0, -0.6], "r²SCAN+rVV10": [-8.6, -4.8, -2.1], "optB88-vdW": [-6.9, -3.3, -0.9], "RPBE": [-4.2, -1.1, 1.0], "range": [4.4, 3.7, 3.1], "range_without_RPBE": [2.2, 1.8, 1.5]}}}, "in_rev-vdW-DF2": {"apart": {"NO*": "N to 1 Co and 1 Si; O to 1 Si", "N*": "N to 2 Co and 2 Si", "O*": "O to 1 Co and 1 Si"}, "along_the_path": {"before": {"eV_against_the_top_on_the_structures_mesh": -0.51, "parting_N1–O2_Å": 1.38, "bonded": "N to 1 Co and 1 Si; O to 1 Si"}, "top": {"eV_against_the_top_on_the_structures_mesh": 0.0, "parting_N1–O2_Å": 1.69, "bonded": "N to 1 Co and 1 Si; O to 1 Co and 1 Si"}, "after": {"eV_against_the_top_on_the_structures_mesh": -1.88, "parting_N1–O2_Å": 2.99, "bonded": "N to 2 Co and 2 Si; O to 1 Co and 1 Si"}}, "at_the_top": {"bonds_to_the_slab_Å": {"N1–Si(s)": [1.78], "N1–Co(s)": [1.89], "O2–Si(s)": [1.71], "O2–Co(s)": [2.06]}, "own_bonds_Å": {"N1–O2": 1.69}, "bader_charge_e": -1.94, "bader_charges_e": {"N1": -0.93, "O2": -1.01}, "work_function_eV": {"clean": 5.15, "with_it": 5.35}, "d_band_centre_of_the_bonded_atoms_when_clean_eV": -1.26, "largest_move_of_a_slab_atom_Å": 0.22, "wavenumbers_cm-1": "355i 218 259 368 498 558", "structure_Å": "N1 0.00 0.00 1.11; O2 1.09 -1.28 1.23; Co(s) 0.11 -0.89 -0.55; Si(s) 0.31 1.47 0.16; Si(s) 2.23 -1.91 0.12"}}, "notes_on_the_results": {"doubts": ["N* moves an atom of the slab by 0.81 Å, so it doesn't simply lie on the face as that was cut."]}, "run_times": ["a search for a fragment's poses with the learned potential PET-MAD (110 atoms): 275 s on 16 vCPUs (AMD EPYC).", "a search for a step's saddles with the learned potential PET-MAD (110 atoms): 1,736 s on 16 vCPUs (AMD EPYC).", "rev-vdW-DF2 search for a saddle and its ends in our DFT code, with the learned potential PET-MAD choosing the steps (110 atoms): 938 s on 16 vCPUs (AMD EPYC).", "rev-vdW-DF2 relaxation of a slab in our DFT code (108 atoms): 32 s on 16 vCPUs (AMD EPYC).", "rev-vdW-DF2 single point on a slab in our DFT code, with a search for lower electronic states, 3 runs (108 to 110 atoms): 21 to 440 s each on 16 vCPUs (AMD EPYC).", "r²SCAN+rVV10 single point on a slab in our DFT code, with a search for lower electronic states, 2 runs (108 to 110 atoms): 135 to 213 s each on 16 vCPUs (AMD EPYC).", "optB88-vdW single point on a slab in our DFT code, with a search for lower electronic states, 2 runs (108 to 110 atoms): 38 to 67 s each on 16 vCPUs (AMD EPYC).", "RPBE single point on a slab in our DFT code, with a search for lower electronic states, 2 runs (108 to 110 atoms): 31 to 51 s each on 16 vCPUs (AMD EPYC).", "searches for saddles and their ends with a learned potential, and not DFT (110 atoms): 22 s on one shared H100.", "rev-vdW-DF2 force constants of an adsorbate by finite differences in our DFT code (110 atoms): 248 s on 16 vCPUs (AMD EPYC)."]}